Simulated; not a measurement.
{"formula": "NbSe3", "space_group": "Cmcm", "property": "Bader charges", "method": {"name": "r²SCAN+rVV10, with Bader's analysis of the density", "program": "our DFT code", "known_error": "In our tests on over 100 crystals, our DFT code's and VASP's mean charges of an element differed by 0.01 e in the median, and by about 0.3 e at most, in perchlorates, where our DFT code's match a calculation with all the electrons."}, "notes": ["Sites are numbered by element in the order of the structure's list, and are given only where an element's atoms differ by 0.05 e or more.", "A Bader charge is not an oxidation state: in a salt it's usually smaller, and in an alloy it also counts how the atoms share the space.", "Our own script averages the atoms' charges, and gives any maximum of the density on a bond between two like atoms of a non-metal or metalloid to those atoms.", "Electrons between the atoms, as in an electride, count as an atom's unless the density has a maximum there."], "values": {"mean_charges_e": {"Nb": 1.66, "Se": -0.55}, "charges_of_unlike_sites_e": {"Se1": -0.79, "Se2": -0.43}, "mean_basin_volumes_Å3": {"Nb": 13.1, "Se": 24.4}}, "structure": {"cell": {"a": 5.287, "b": 18.77, "c": 3.48}, "sites": [["Nb", "4c", 0, 0.1679, 0.25], ["Se", "4c", 0, 0.7257, 0.25], ["Se", "8g", 0.2415, 0.9136, 0.25]], "relaxed_in": "r²SCAN+rVV10", "starting_structure": "a calculated one from the Alexandria database"}, "ground_state": {"method": "r²SCAN+rVV10", "program": "our DFT code", "energy_above_hull_meV_per_atom": 33, "magnetic_order": "none"}, "notes_on_the_results": {"notes": ["The remaining notes are on the crystal's structure and ground state.", "The crystal lies 33 meV per atom above another structure of this formula, a measured one (COD 1009037) in space group P2_1/m."]}, "run_times": {"this_property": ["Our DFT code, r²SCAN+rVV10 single point with Bader charges (8 atoms, 528 k-points): 13 s on 16 vCPUs (AMD EPYC)."]}}